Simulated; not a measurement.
{"series": "Mo(CH3C(CH2)(CH3)N)((CH3)3CN)(N(CH3)2)2*, on the clean faces of conductors", "what_changes": "the face", "about": "These values are gathered from the members' own records, and the series may have further members that aren't given here. A pair of members is compared in the methods that have both. The methods disagree on it if two put it in opposite orders, each by more than any stated margin, and it's otherwise too close to tell if one is within that margin. Signs are counted likewise. A percentage is null where the mean size is within the margin. Agreement between methods doesn't show that they're right.", "quantities": [{"quantity": "the energy of Mo(solid) + 12 CH4(g) + 4 NH3(g) → Mo(CH3C(CH2)(CH3)N)((CH3)3CN)(N(CH3)2)2* + 15.5 H2(g), in eV", "methods_and_checks": ["Plane-wave PAW DFT. rev-vdW-DF2 made the structures and vibrations, from starts that learned potentials proposed, and r²SCAN+rVV10, optB88-vdW and RPBE are single points on those structures. optB88-vdW is close kin to rev-vdW-DF2, so their agreement shows little, and RPBE has no dispersion, so it binds large fragments too weakly. A star marks what is adsorbed. Each fragment is alone in its cell on a clean face, where a film that grows is crowded and rough. Energies are electronic, with no zero-point energy unless they say so. Against 9 binding energies of H, O and small molecules on Ru, Rh and Ir, derived from measurements, the mean absolute error was 0.33 eV (29% of the mean size) in rev-vdW-DF2, 0.49 (43%) in r²SCAN+rVV10, 0.33 (29%) in optB88-vdW and 0.29 (25%) in RPBE. In rev-vdW-DF2, all of them were too strong. RPBE's error is mostly that of NH₃ and two alkanes, which it binds too weakly or not at all. In rev-vdW-DF2, 7 differences between them of over 0.2 eV (0.61 on average) were 25% off, and 100% had the right sign. So rev-vdW-DF2 missed our pass mark (0.2 eV and 25%, with differences under 50% off and 85% right in sign). Trends between faces are barely tested. No measured case had a halogen, a precursor or a large ligand, or was on Mo or a compound. In all 26 whole reactions that were checked against tabulated enthalpies (of metal halides, carbonyls and RuO₄), all four methods put the way from the gaseous precursor to the film too far uphill, by a mean 1.6 to 1.9 eV a molecule (47% to 57% of the mean size). Their spread doesn't show this error, and how it's shared among the steps is unknown."], "members": [{"member": "Mo(110)", "note": "In DFT 1 of its 3 starts didn't stay whole, and the lowest of those became Mo(CH3C(CH2)(CH3)N)((CH3)3CN)(N(CH3)2)* + N(CH3)2*, so this minimum may be a high and short-lived one, whose energy is no guide to how strongly the face binds it.", "rev-vdW-DF2": 6.14, "r²SCAN+rVV10": 7.03, "optB88-vdW": 5.87, "RPBE": 13.1}, {"member": "Mo(111)", "rev-vdW-DF2": 6.04, "r²SCAN+rVV10": 6.76, "optB88-vdW": 5.72, "RPBE": 12.85}, {"member": "Mo(321)", "note": "In DFT 1 of its 4 starts didn't stay whole, and the lowest of those became Mo(CH3C(CH2)(CH3)N)(N(CH3)2)* + (CH3)3CN* + N(CH3)2*, so this minimum may be a high and short-lived one, whose energy is no guide to how strongly the face binds it.", "rev-vdW-DF2": 5.47, "r²SCAN+rVV10": 6.2, "optB88-vdW": 5.13, "RPBE": 12.22}, {"member": "Mo₃Si(110)", "rev-vdW-DF2": 7.39, "r²SCAN+rVV10": 8.6, "optB88-vdW": 6.92, "RPBE": 13.52}, {"member": "Mo₅Si₃(110)", "rev-vdW-DF2": 8.38, "r²SCAN+rVV10": 9.54, "optB88-vdW": 8.03, "RPBE": 14.84}, {"member": "hexagonal MoSi₂(10-11)", "note": "In DFT 1 of its 4 starts didn't stay whole, and the lowest of those became Mo(CH3C(CH2)(CH3)N)((CH3)3CN)(N(CH3)2)* + N(CH3)2*, so this minimum may be a high and short-lived one, whose energy is no guide to how strongly the face binds it.", "rev-vdW-DF2": 8.01, "r²SCAN+rVV10": 8.96, "optB88-vdW": 7.6, "RPBE": 14.29}, {"member": "tetragonal MoSi₂(110)", "rev-vdW-DF2": 7.52, "r²SCAN+rVV10": 8.84, "optB88-vdW": 7.14, "RPBE": 14.0}, {"member": "tetragonal MoSi₂(112)", "rev-vdW-DF2": 7.38, "r²SCAN+rVV10": 8.47, "optB88-vdW": 6.81, "RPBE": 13.21}, {"member": "β-Mo₂N(001)", "rev-vdW-DF2": 5.35, "r²SCAN+rVV10": 6.08, "optB88-vdW": 4.82, "RPBE": 12.43}], "agreement": {"margin": 0.05, "all methods but RPBE": {"on_each_member's_sign": {"agree": 9, "disagree": 0}, "on_each_pair's_order": {"agree": 35, "disagree": 0, "too_close_to_tell": 1}}, "all methods": {"on_each_member's_sign": {"agree": 9, "disagree": 0}, "on_each_pair's_order": {"agree": 34, "disagree": 1, "too_close_to_tell": 1}}, "r²SCAN+rVV10 against rev-vdW-DF2": {"on_each_member's_sign": {"agree": 9, "disagree": 0}, "on_each_pair's_order": {"agree": 35, "disagree": 0, "too_close_to_tell": 1}, "mean_difference": 0.978, "mean_absolute_difference_as_percent_of_the_mean_size": 14.3, "mean_absolute_difference_in_changes_between_members_as_percent_of_their_mean_size": 20.5}, "optB88-vdW against rev-vdW-DF2": {"on_each_member's_sign": {"agree": 9, "disagree": 0}, "on_each_pair's_order": {"agree": 35, "disagree": 0, "too_close_to_tell": 1}, "mean_difference": -0.404, "mean_absolute_difference_as_percent_of_the_mean_size": 5.9, "mean_absolute_difference_in_changes_between_members_as_percent_of_their_mean_size": 9.0}, "RPBE against rev-vdW-DF2": {"on_each_member's_sign": {"agree": 9, "disagree": 0}, "on_each_pair's_order": {"agree": 34, "disagree": 1, "too_close_to_tell": 1}, "mean_difference": 6.53, "mean_absolute_difference_as_percent_of_the_mean_size": 95.3, "mean_absolute_difference_in_changes_between_members_as_percent_of_their_mean_size": 36.9}}}]}